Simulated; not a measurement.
{"formula": "C8H9F8N4NiP", "space_group": "P4/nmm", "property": "Bader charges", "method": {"name": "r²SCAN+rVV10, with Bader's analysis of the density", "program": "our DFT code", "known_error": "In our tests on over 100 crystals, our DFT code's and VASP's mean charges of an element differed by 0.01 e in the median, and by about 0.3 e at most, in perchlorates, where our DFT code's match a calculation with all the electrons."}, "notes": ["Sites are numbered by element in the order of the structure's list, and are given only where an element's atoms differ by 0.05 e or more.", "A Bader charge is not an oxidation state: in a salt it's usually smaller, and in an alloy it also counts how the atoms share the space.", "Our own script averages the atoms' charges, and gives any maximum of the density on a bond between two like atoms of a non-metal or metalloid to those atoms.", "The remaining notes are on the crystal's structure and ground state.", "Without a U, the gap in r²SCAN+rVV10 of a compound with moments on an open d shell can be several times too narrow.", "r²SCAN+rVV10 can choose the wrong magnetic order, or give one to a crystal that really has none."], "values": {"mean_charges_e": {"Ni": 1.34, "C": 0.58, "P": 3.99, "N": -1.3, "H": 0.2, "F": -0.82}, "charges_of_unlike_sites_e": {"H1": 0.75, "H2": 0.13}, "mean_basin_volumes_Å3": {"Ni": 8.8, "C": 9.4, "P": 2.2, "N": 12.8, "H": 4.7, "F": 14.9}}, "structure": {"origin_choice": 2, "cell": {"a": 9.747, "c": 6.296}, "sites": [["Ni", "2a", 0.75, 0.25, 0], ["C", "16k", 0.0246, 0.5756, 0.1723], ["P", "2c", 0.25, 0.25, 0.4012], ["N", "8g", 0.1005, 0.8995, 0], ["H", "2b", 0.75, 0.25, 0.5], ["H", "16k", 0.0442, 0.6357, 0.3131], ["F", "2c", 0.25, 0.25, 0.1462], ["F", "2c", 0.25, 0.25, 0.6578], ["F", "4f", 0.75, 0.25, 0.3216], ["F", "8i", 0.25, 0.0832, 0.4023]], "relaxed_in": "r²SCAN+rVV10", "starting_structure": "a measured one from the Crystallography Open Database"}, "ground_state": {"method": "r²SCAN+rVV10", "program": "our DFT code", "energy_above_hull_meV_per_atom": 182, "magnetic_order": "antiferromagnetic"}, "run_times": {"this_property": ["Our DFT code, r²SCAN+rVV10 single point with Bader charges (124 atoms, 36 k-points, spin-polarised): 3.1 min on 16 vCPUs (AMD EPYC)."]}}